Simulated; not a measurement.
{"property": "core-level binding energies and their shifts (XPS)", "surface": "bare RuAl(110)", "species": "acetone (acetone), adsorbed whole. 1 of its C is bonded to 1 Ru of the surface; its O is bonded to 2 Al and 1 Ru of the surface.", "structure_from": "r²SCAN+rVV10 in our DFT code relaxed it, after a search with a learned potential. It's the lowest structure found in which the adsorbate stays whole, and its reactions, which may lead lower, weren't searched for. In that functional it lies at -1.48 eV from the clean slab and the free adsorbate.", "series": ["Core levels after adsorption of acetone on bare silicides and aluminides, changing the compound"], "slab": "The slab was cut from the bulk crystal, with 4 atomic layers. The lowest 2 are held at the bulk's places. Here its cell has 32 Ru, 32 Al, 3 C, O and 6 H in all, on 1.00 nm², which makes 1.00 of the added species per nm².", "definition": "A binding energy is the energy that takes one electron out of that atom's core shell, with the other electrons relaxed and the nuclei held, as in the main line of an X-ray photoelectron spectrum (XPS). It counts from the Fermi level. For a shift from a gas, the clean face's work function is added. A shift is this line less the other, so that a positive one is a higher binding energy. Its initial-state part is the change in the depth of the shell's Kohn–Sham level without a hole, and its final-state part is the rest, which is negative where the hole is better screened. Satellites, multiplets and vibrations are left out.", "method": "Plane-wave PAW DFT in VASP 6.6.1, in r²SCAN, RPBE and PBEsol, all on that one structure, with a cutoff of 450 eV, real-space projectors, Gaussian smearing of 0.15 eV, a Γ-centred 3×3 mesh, and the Coulomb kernel cut off across the vacuum. The PAW files are Ru, Al_GW, C, O and H. Each energy is the difference of two self-consistent total energies, with and without the hole (ΔSCF). The hole is spherical and has no spin, and the rest of the core is frozen. The runs have no spin. The electron goes to the Fermi level. Our own classical correction, for a charge and its mirror image with the calculated dipole, takes out the repulsion of the hole's periodic images. Charges are Bader's, from critic2, and count the hole's own. They're only a rough guide to a shift, since a hole makes its atom's basin swell, and the border between two atoms of one element moves easily. So a species' gain of Bader electrons overstates what the hole draws from the slab, most of all where its atom is bonded to the surface. A bond here is a distance within about 0.4 Å of the sum of two covalent radii.", "scale": "The calculation gives only differences, so each functional is made to match one measured line of each element, which no shift depends on: O 1s at 539.9 eV in H2O gas (as given by Ozaki et al., 2016); C 1s at 290.84 eV in CH4 gas (as given by Wang and Chong, 2025); Ru 3d5/2 at 280 eV from the Fermi level in ruthenium (as given by the X-Ray Data Booklet); Al 2p3/2 at 72.7 eV from the Fermi level in aluminium (as given by Preobrajenski et al., 2021).", "known_errors": "Our lab check was on faces of metals, clean and with atoms or small molecules. r²SCAN missed 19 measured shifts of the substrate's own top atoms by 0.07 eV on average, or 20% of their mean size (RPBE by 0.06 eV and PBEsol by 0.06 eV), and by 0.1 at most, and had the right sign in 15 of the 15 of 0.2 eV or more. It missed 34 binding energies by 0.20 eV on average, or 0.05% (RPBE by 0.26 eV and PBEsol by 0.27 eV), and by 0.7 at most. In a change of those from one species or surface to another it missed by 0.29 eV, or 23% of the changes' mean size. That met our own marks. It had no case like this one, with such a species on this sort of substrate, so these values' errors may be larger. The scale of Ru and Al is set in a metallic crystal, and carries over to other materials less well. On such scales r²SCAN's binding energies of gases were off from measurements by -0.1 to +0.1 eV for Sn, -1.2 to -0.3 eV for Ti, -1.1 to -0.3 eV for Cr, +0.3 to +0.4 eV for Fe and +0.2 to +0.9 eV for Co (at most 0.3%), and no other element was tested. A distance between such a line and another element's has that error too, and shifts between like compounds should be surer. On the molecules by which we chose the PAW files, r²SCAN's shifts differed on average from those of all-electron PySCF, whose whole core relaxes, by 0.03 eV for O (2%; 8 molecules; 0.05 eV in the final-state part alone), 0.05 eV for C (1%; 10 molecules; 0.03 eV in the final-state part alone), 0.34 eV for Ru (5%; 3 molecules; 0.07 eV in the final-state part alone) and 0.15 eV for Al (6%; 6 molecules; 0.09 eV in the final-state part alone). In tests on Al, Cu or Ru, a line moved by 0.02 eV on average and 0.07 at most with the holes twice as far apart, at the same coverage (6 holes, in PBEsol); by 0.01 eV on average and 0.02 at most with a finer k-mesh (6 holes, in PBEsol); by 0.04 eV on average and 0.14 at most with a cutoff of 600 eV and exact projectors (6 holes, in r²SCAN). At the top of a tall species the holes' distance moved one by 0.11 eV. No thicker slab of a metal was tested. No shift of a surface species from a free molecule was checked against measurements, and such a one also has the error of the face's vacuum level. The lines are for this coverage, and include the field of the species in the other cells. In three PBEsol tests outside metals, a quarter of the coverage moved a line by 0.14 to 0.37 eV, or 14 to 27% of the species' change to the vacuum level. A line also depends on its structure: bonds 0.02 Å shorter moved one molecule's Hf 4f by 0.22 eV.", "substrate": {"about": "Its own lines are of a hole in a supercell of 128 atoms of the bulk crystal, at the slab's calculated lattice. The scales' crystals have lattices of their own, so even a pure metal's line can differ a little from the one that sets its scale.", "binding_energy_eV": {"Ru 3d5/2": {"r²SCAN": 278.67, "RPBE": 278.71, "PBEsol": 278.68}, "Al 2p3/2": {"r²SCAN": 71.62, "RPBE": 71.71, "PBEsol": 71.67}}, "clean_face's_work_function_eV": {"r²SCAN": 4.75, "RPBE": 4.58, "PBEsol": 4.8}, "work_function_with_the_species_in_r²SCAN_eV": 4.1}, "lines": [{"line": "O 1s", "atom": "O1", "which_is": "O in acetone, bonded to C, and to 2 Al and Ru of the surface", "atoms_like_it_with_itself": 1, "bond_lengths_ang": {"C": [1.41], "surface Al": [2.05, 2.05], "surface Ru": [2.17]}, "height_over_the_clean_face's_outermost_heavy_atom_ang": 1.4, "binding_energy_eV": {"r²SCAN": 531.75, "RPBE": 531.75, "PBEsol": 531.94}, "shifts": [{"from": "free acetone's O bonded to C", "eV": {"r²SCAN": -1.29, "RPBE": -1.42, "PBEsol": -1.15}, "initial-state_part_in_r²SCAN_eV": 2.59, "final-state_part_in_r²SCAN_eV": -3.88}], "in_r²SCAN": {"bader_charge_without_and_with_the_hole_e": [-1.34, -0.85], "species'_gain_of_bader_electrons_with_the_hole": 0.58, "correction_for_the_hole's_images_already_included_eV": 0.0}}, {"line": "C 1s", "atom": "C2", "which_is": "C in acetone, bonded to O and 2 C, and to Ru of the surface", "atoms_like_it_with_itself": 1, "bond_lengths_ang": {"O": [1.41], "C": [1.51, 1.51], "surface Ru": [2.1]}, "height_over_the_clean_face's_outermost_heavy_atom_ang": 2.0, "binding_energy_eV": {"r²SCAN": 285.35, "RPBE": 285.36, "PBEsol": 285.53}, "shifts": [{"from": "free acetone's C bonded to O and 2 C", "eV": {"r²SCAN": -3.61, "RPBE": -3.56, "PBEsol": -3.37}, "initial-state_part_in_r²SCAN_eV": 0.48, "final-state_part_in_r²SCAN_eV": -4.09}], "in_r²SCAN": {"bader_charge_without_and_with_the_hole_e": [0.4, -0.51], "species'_gain_of_bader_electrons_with_the_hole": 0.83, "correction_for_the_hole's_images_already_included_eV": -0.01}}, {"line": "C 1s", "atom": "C3", "which_is": "C in acetone, bonded to 3 H and C", "atoms_like_it_with_itself": 2, "bond_lengths_ang": {"H": [1.09, 1.1, 1.1], "C": [1.51]}, "height_over_the_clean_face's_outermost_heavy_atom_ang": 2.9, "binding_energy_eV": {"r²SCAN": 284.53, "RPBE": 284.54, "PBEsol": 284.52}, "shifts": [{"from": "free acetone's C bonded to 3 H and C", "eV": {"r²SCAN": -1.85, "RPBE": -1.94, "PBEsol": -1.82}, "initial-state_part_in_r²SCAN_eV": 0.78, "final-state_part_in_r²SCAN_eV": -2.63}], "in_r²SCAN": {"bader_charge_without_and_with_the_hole_e": [0.0, -1.09], "species'_gain_of_bader_electrons_with_the_hole": 0.52, "correction_for_the_hole's_images_already_included_eV": -0.06}}, {"line": "Ru 3d5/2", "atom": "Ru4", "which_is": "surface Ru bonded to 6 Al and 4 Ru, and to C and O of the species", "atoms_like_it_with_itself": 1, "bond_lengths_ang": {"Al": [2.54, 2.54, 2.6, 2.61, 2.68, 2.69], "Ru": [2.88, 2.96, 2.96, 3.0], "species C": [2.1], "species O": [2.17]}, "height_over_the_clean_face's_outermost_heavy_atom_ang": 0.0, "binding_energy_eV": {"r²SCAN": 279.16, "RPBE": 279.18, "PBEsol": 279.16}, "shifts": [{"from": "the substrate's own line", "eV": {"r²SCAN": 0.5, "RPBE": 0.47, "PBEsol": 0.47}, "initial-state_part_in_r²SCAN_eV": 0.47, "final-state_part_in_r²SCAN_eV": 0.03}], "in_r²SCAN": {"bader_charge_without_and_with_the_hole_e": [-1.18, -1.19], "correction_for_the_hole's_images_already_included_eV": 0.0}}, {"line": "Al 2p3/2", "atom": "Al5", "which_is": "surface Al bonded to 6 Ru and 3 Al, and to O of the species", "atoms_like_it_with_itself": 2, "bond_lengths_ang": {"Ru": [2.54, 2.54, 2.59, 2.61, 2.62, 2.68], "Al": [2.91, 2.97, 3.01], "species O": [2.05]}, "height_over_the_clean_face's_outermost_heavy_atom_ang": 0.0, "binding_energy_eV": {"r²SCAN": 72.26, "RPBE": 72.33, "PBEsol": 72.3}, "shifts": [{"from": "the substrate's own line", "eV": {"r²SCAN": 0.64, "RPBE": 0.62, "PBEsol": 0.63}, "initial-state_part_in_r²SCAN_eV": 0.79, "final-state_part_in_r²SCAN_eV": -0.15}], "in_r²SCAN": {"bader_charge_without_and_with_the_hole_e": [1.86, 0.64], "correction_for_the_hole's_images_already_included_eV": 0.0}}], "agreement_of_the_functionals": {"shifts_whose_sign_they_agree_on": 5, "shifts_whose_sign_they_disagree_on": 0, "their_mean_span": "0.13 eV, or 8% of the shifts' mean size"}, "clean_face's_top_atoms'_binding_energies_in_r²SCAN_eV": ["Ru bonded to 6 Al and 4 Ru, 0.0 Å deep: 278.53", "Al bonded to 6 Ru and 4 Al, 0.0 Å deep: 71.71", "Al bonded to 8 Ru and 6 Al, 2.1 Å deep: 71.68", "Ru bonded to 8 Al and 6 Ru, 2.1 Å deep: 278.81"], "structure": {"about": "In Å, with z along the outward normal. The atoms with lines are numbered, and the rest of the species and the slab's nearest atoms follow.", "cell_ang": [[11.907, 0.0, 0.0], [-5.954, 8.42, 0.0], [0.0, 0.0, 21.0]], "atoms": ["O1 0.00 0.00 0.00", "C2 0.01 1.24 0.69", "C3 -1.25 1.47 1.49", "Ru4 0.00 1.69 -1.37", "Al5 1.45 -0.56 -1.33", "C 1.27 1.46 1.48", "H -1.29 2.50 1.83", "H -2.16 1.27 0.90", "H -1.27 0.81 2.37", "H 1.32 2.49 1.83", "H 2.17 1.26 0.88", "H 1.30 0.79 2.35", "Al -1.46 -0.57 -1.32", "Ru 2.96 1.55 -1.37", "Ru -2.96 1.54 -1.37", "Ru -0.01 -0.50 -3.41", "Ru 2.95 -2.61 -1.37", "Al 1.52 3.73 -1.39", "Al -1.53 3.72 -1.39", "Al 1.51 1.60 -3.48", "Ru 2.98 -0.52 -3.45", "Al -1.52 1.60 -3.48", "Ru 0.00 -2.75 -1.41", "Ru -0.01 3.69 -3.44", "Al 1.49 -2.61 -3.48", "Al 4.46 -0.53 -1.35"]}, "run_times": ["the ground state of a slab in VASP, in PBEsol and then RPBE and then r²SCAN (74 atoms): 810 s on 16 vCPUs (AMD EPYC).", "a core hole of a slab in VASP, in PBEsol and then RPBE and then r²SCAN, 5 runs (74 atoms): 901 to 1,340 s each on 16 vCPUs (AMD EPYC)."]}